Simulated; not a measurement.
{"formula": "KLaSiSe4", "space_group": "P2_1", "property": "spontaneous polarisation and its reversal", "method": {"name": "r²SCAN+rVV10, by the Berry phase along a path from a relaxed non-polar structure, at 0 K", "program": "The DFT code, with our own scripts for that structure, the path, the branch and the barrier", "known_error": "In our tests on 22 ferroelectric phases, the polarisation at 0 K was typically 28% from the one measured at finite temperature and usually too high, by half or more in all five with barriers under 5 meV per atom. At worst it was 6.6 times the measured one in SrBi₂Ta₂O₉ and 3.5 times in Sn₂P₂S₆, or 1.9 and 2.3 times other published values, which we took up only after seeing those misses. No measurement tests the barrier or the field."}, "notes": ["The polarisation is the change from the reference, a non-polar structure halfway to the reversed crystal, on the one branch that the Berry phase follows over 6 points of a path from there to the crystal, which are interpolated and not relaxed. It is the charge that this route carries, and one that moves other atoms, or turns whole molecules, can give another size or the opposite sign.", "The reference was relaxed with its symmetry held, and is given with its own axes, origin and order of sites.", "The shifts of the crystal's sites run from the reference to the crystal, and are measured from the mean of the Se atoms.", "The reference is the top of the path. Another route could be easier.", "The ideal field comes from the path's steepest slope of the energy against the polarisation, with the whole crystal turning over at once. Real crystals switch at far lower fields, by moving the walls between domains, if they don't break down first.", "Of six far references that were found, DFT was given only the two that a learned potential, PET-OMat, chose after relaxing each itself. No value here is the potential's.", "References were sought only in the crystal's primitive cell. An antipolar order that needs a larger cell wasn't tried, and could lie far lower, even below the crystal.", "The remaining notes are on the crystal's structure and ground state.", "The gap in r²SCAN+rVV10 is typically 20 to 30% too narrow, by our tests."], "caution": "Some of these results are doubtful; see the notes after them.", "structure": {"cell": {"a": 6.812, "b": 6.967, "c": 8.915, "beta": 107.93}, "sites": [["K", "2a", 0.2325, 0, 0.4342], ["La", "2a", 0.2688, 0.0103, 0.947], ["Si", "2a", 0.2877, 0.4829, 0.1892], ["Se", "2a", 0.0922, 0.4814, 0.3506], ["Se", "2a", 0.099, 0.449, 0.9305], ["Se", "2a", 0.4769, 0.7411, 0.7611], ["Se", "2a", 0.4883, 0.75, 0.2269]], "relaxed_in": "r²SCAN+rVV10", "starting_structure": "a calculated one from the Materials Project"}, "values": {"spontaneous_polarisation_μC_per_cm2": 7.1, "switching_barrier_upper_bound_meV_per_atom": 2.0, "polar_well_depth_upper_bound_meV_per_atom": 2.0, "ideal_switching_field_upper_bound_MV_per_cm": 2.5, "its_components_along_the_axes_μC_per_cm2": {"b": 7.1}, "quanta_between_branches_μC_per_cm2": {"b": 27.7}, "shifts_along_the_polarisation_Å": {"K": 0.14, "La": 0.21, "Si": 0.02, "Se1": 0.01, "Se2": -0.22, "Se3": 0.12, "Se4": 0.09}, "reference_band_gap_eV": 2.38, "reference_energy_above_the_crystal_meV_per_atom": 2.0, "reference_structure": {"space_group": "P2_1/m", "cell": {"a": 6.812, "b": 6.898, "c": 8.93, "beta": 107.75}, "sites": [["K", "2e", 0.2319, 0.25, 0.4344], ["La", "2e", 0.2672, 0.25, 0.9465], ["Si", "2e", 0.7118, 0.25, 0.8102], ["Se", "2e", 0.897, 0.25, 0.0701], ["Se", "2e", 0.9081, 0.25, 0.6491], ["Se", "4f", 0.4934, 0.5063, 0.7665]]}}, "ground_state": {"method": "r²SCAN+rVV10", "program": "dft", "energy_above_hull_meV_per_atom": 0, "magnetic_order": "none"}, "notes_on_the_results": {"notes": ["The path has a gap at every point that was calculated.", "The search went on to far references, which take a large shear, or a shift of over 1.2 Å for some atom or 0.56 Å as a root mean square. Their paths' values are printed only for comparison, since a real crystal may well not switch by so long a route.", "A far one, in space group P2_12_12, lies 117 meV per atom above the crystal. Its unrelaxed path's barrier is 529 meV per atom, and it carries 48.3 μC/cm².", "A far one, in space group P2_1/c, lies 415 meV per atom above the crystal. Its unrelaxed path's barrier is 577 meV per atom, and it carries 48.3 μC/cm²."]}, "run_times": {"this_property": ["r²SCAN+rVV10 relaxation, 5 runs (14 atoms): from 15 s (24 k-points, 2 steps) to 34 s (24 k-points, 14 steps) on 16 vCPUs, summing to 1.9 min.", "r²SCAN+rVV10 single point, 3 runs (14 atoms, 96 k-points): 8 to 23 s each on 16 vCPUs, summing to 43 s.", "r²SCAN+rVV10 single point with band energies, 7 runs (14 atoms): from 7 s (24 k-points, bands at 45 k-points) to 21 s (24 k-points, bands at 85 k-points) on 16 vCPUs, summing to 98 s.", "r²SCAN+rVV10 single point with band energies, 2 runs (14 atoms, 24 k-points): 18 s (bands at 10 k-points) and 41 s (bands at 4 k-points) on 4 vCPUs (Intel Xeon).", "r²SCAN+rVV10 single point with Berry-phase polarisation, 25 runs (14 atoms, 100 k-points): 10 to 42 s each on 16 vCPUs, summing to 9.2 min.", "The learned potential PET-OMat, screening of polarisation-switching paths (14 atoms, 6 paths): 41 s on 4 vCPUs (AMD EPYC).", "Together these used 3.7 vCPU-hours."]}}